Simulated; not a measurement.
{"formula": "Ba2YFeO6", "space_group": "Fm-3m", "property": "magnetic ground state among collinear orders", "method": {"name": "r²SCAN+U (U = 2.5 eV on Fe)", "program": "dft", "known_error": "On oxides and halides with a U in our tests, it told rightly whether a magnet has a net moment or is an antiferromagnet in 158 of 184, missed measured ordered moments by 0.3 μB on average, and gave an order to 10 of 11 that really have none. Its competing phases and elements may have used one too. Put on one zero, their energies agreed within 0.13 meV per atom in nine of ten, but about one magnetic run in fifty ended in another state."}, "notes": ["The moments are spins alone, and a site's is that within a sphere whose radius is about 0.4 of its atom's shortest bond.", "In our tests on oxides, the gap in r²SCAN with a U missed measured ones by 0.5 eV on average, and was about as often too wide as too narrow."], "caution": "Some of these results are doubtful; see the notes after them.", "values": {"magnetic_order": "antiferromagnetic", "kind_of_order_is_decided_in_this_method": true, "net_moment_μB_per_formula_unit": 0.0, "site_moments_μB": {"Fe": [2.74, -2.74]}, "list_of_orders": [{"order": "the ground state's order (spins opposed in 2/3 of the Fe–Fe pairs at 5.80 Å)", "energy_meV_per_magnetic_atom": -9.4}, {"order": "spins opposed in half of the Fe–Fe pairs at 5.80 Å", "energy_meV_per_magnetic_atom": -8.7}, {"order": "parallel spins", "energy_meV_per_magnetic_atom": 0}, {"order": "no moments", "energy_meV_per_magnetic_atom": 2749}]}, "structure": {"cell": {"a": 8.201}, "sites": [["Ba", "8c", 0.25, 0.25, 0.25], ["Y", "4a", 0, 0, 0], ["Fe", "4b", 0.5, 0.5, 0.5], ["O", "24e", 0.2708, 0, 0]], "relaxed_in": "r²SCAN+U (U = 2.5 eV on Fe)", "starting_structure": "a calculated one from the Alexandria database"}, "ground_state": {"method": "r²SCAN+U", "program": "dft", "energy_above_hull_meV_per_atom": 13}, "notes_on_the_results": {"notes": ["By their coarse meshes of k-points, the list's energies can be several meV off.", "Spins are opposed in 2/3 of the Fe–Fe pairs at 5.80 Å and in none at 8.20 Å. The spins form alternating (100) layers, 4.1 Å apart.", "This is the lowest state found from seven collinear starts. The list's distances and energies, per Fe, are from rougher runs with fewer k-points, on the structure relaxed from parallel spins. With the full k-points, and relaxed only where that promised a gain, this state lies 9.3 meV per Fe below parallel spins. Relaxing this order promised next to no gain, so its structure is the one to which the parallel start relaxed. In rougher runs, whose k-points may differ, another magnetic order has nearly the lowest one's energy, and a gap in r²SCAN+U that is about 0.5 eV wider. In the list, the state at +2749 is a metal."]}}